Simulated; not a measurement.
{"formula": "TlScPuBr6", "space_group": "P-31c", "property": "magnetic ground state among collinear orders", "method": {"name": "r²SCAN+U (U = 1 eV on Pu)", "program": "dft", "known_error": "Our tests don't give its error for the magnetic order of a compound of Np or Pu, and it can choose the wrong order, or give one to a crystal that really has none."}, "notes": ["The moments are spins alone, and a site's is that within a sphere whose radius is about 0.4 of its atom's shortest bond.", "The values with spin–orbit coupling rest on a further run, with no atom moved and the spins started along c. All the others leave it out. A small change in an actinide's spin doesn't show that the coupling matters little.", "The moments on plutonium are the spins alone, without the orbital moment, which opposes the spin and is usually as large or larger. The real moments on plutonium, and their order, may be quite different, or they may vanish. With five 5f electrons plutonium's real moment is about 1 μB at most, and with six it is zero, so a larger spin here doesn't mean a larger real moment.", "With spin–orbit coupling a gap in r²SCAN+U is usually too narrow, so it needn't be nearer the real one than the gap without."], "caution": "Some of these results are doubtful; see the notes after them.", "structure": {"cell": {"a": 7.386, "c": 13.996}, "sites": [["Tl", "2b", 0, 0, 0], ["Sc", "2c", "1/3", "2/3", 0.25], ["Pu", "2d", "2/3", "1/3", 0.25], ["Br", "12i", 0.0313, 0.3812, 0.1372]], "relaxed_in": "r²SCAN+U (U = 1 eV on Pu)", "starting_structure": "a calculated one from the Alexandria database"}, "values": {"magnetic_order": "ferromagnetic", "kind_of_order_is_decided_in_this_method": false, "net_moment_μB_per_formula_unit": 6.0, "magnetisation_T": 0.21, "site_moments_μB": {"Sc": 0.17, "Pu": 5.42}, "with_spin_orbit": {"sizes_of_spin_moments_μB": {"Sc": 0.23, "Pu": 5.2}, "net_spin_moment_μB_per_formula_unit": 5.86}, "without_it_on_the_same_k_points": {"sizes_of_spin_moments_μB": {"Sc": 0.17, "Pu": 5.42}, "net_spin_moment_μB_per_formula_unit": 6.0}, "list_of_orders": [{"order": "parallel spins", "energy_meV_per_magnetic_atom": 0}, {"order": "spins opposed in none of the Pu–Pu pairs at 7.35 Å, none at 7.40 Å and half at 8.19 Å", "energy_meV_per_magnetic_atom": 0.2}, {"order": "spins opposed in none of the Pu–Pu pairs at 7.35 Å, none at 7.40 Å and all at 8.19 Å", "energy_meV_per_magnetic_atom": 0.4}, {"order": "spins opposed in none of the Pu–Pu pairs at 7.35 Å, all at 7.40 Å and all at 8.19 Å", "energy_meV_per_magnetic_atom": 3.0}, {"order": "spins opposed in all of the Pu–Pu pairs at 7.35 Å, half at 7.40 Å and none at 8.19 Å", "energy_meV_per_magnetic_atom": 7.4}]}, "ground_state": {"method": "r²SCAN+U", "program": "dft", "energy_above_hull_meV_per_atom": 38}, "notes_on_the_results": {"notes": ["By their coarse meshes of k-points, the list's energies can be several meV off.", "The magnetic order is undecided, since the lowest states are too close to rank with confidence. One of them has opposed spins and no net moment, and the values are for another.", "This is the lowest state found from nine collinear starts. The list's distances and energies, per Pu, are from rougher runs with fewer k-points, on the structure relaxed from parallel spins. The list leaves out further states, from +3.0 up.", "An order of the f orbitals strains the crystal by up to 0.5% and shifts atoms by up to 0.02 Å, which is averaged out in the structure that is given.", "The electrons with a U may settle in several states, and this is the lowest that a search found in this cell. The orbitals with a U have less symmetry than the starting structure, and the atoms were free to follow."]}}